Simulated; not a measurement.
{"formula": "Na2MnCl5", "space_group": "Cmcm", "property": "orbital make-up of the electronic states", "method": {"name": "r²SCAN+U+rVV10 (U = 1.7 eV on Mn), with Löwdin's projections of the states", "program": "our DFT code", "known_error": "In our tests on eleven compounds of Cr to Ni, VASP's U, which acts on other orbitals than our DFT code's, gave the d states 1 to 9 points more of the valence edge, in one made the lowest empty state another band's, and moved the d states' centre up by up to 0.4 eV and the anion's p down by up to 0.6 in the five where those were compared, while another choice of orbitals often changes a share by 10 to 60% of itself."}, "notes": ["Our DFT code projects the states on free atoms' orbitals, made orthogonal by Löwdin's method, and our own script averages over energy, so counts and shares are approximate.", "A shell's centre is the mean energy of the middle 80% of its filled states, over all its element's atoms, and its marks are the means around their 10% and 90% points. Its count includes its share of the bonds, so a formally empty shell has one too.", "Energies are from the valence-band top, and states are counted down to −12 eV, or −17 for Cl 3p. A shell may have gaps between its marks, so its centre is a mean and needn't be a level. Weight in a distant band can pull a mark far out, and the centre too.", "The U lowers the filled states of the shell that it acts on and raises the empty ones, so these figures depend on its size.", "The shares of the highest filled and the lowest empty state are means over any states that are degenerate with them. Those within 0.3 eV can differ, since a flatter band nearby can outweigh that state.", "The rest of the states lies in shells that aren't named, such as most elements' outer s, or in no orbital, as between the atoms. Most metals' empty p shells aren't projected on, so their neighbours' counts and shares take in part of that weight.", "The remaining notes are on the crystal's structure and ground state.", "In our tests on five chlorides and bromides, the gap in r²SCAN with a U was up to 1.5 eV too narrow.", "r²SCAN+U+rVV10 can choose the wrong magnetic order, or give one to a crystal that really has none."], "caution": "The crystal's structure or ground state is in some doubt; see the notes after the results.", "structure": {"cell": {"a": 5.394, "b": 12.545, "c": 12.092}, "sites": [["Na", "8f", 0, 0.1633, 0.0771], ["Mn", "4c", 0, 0.8145, 0.25], ["Cl", "4c", 0, 0.3, 0.25], ["Cl", "8f", 0, 0.0561, 0.6188], ["Cl", "8f", 0, 0.3146, 0.61]], "relaxed_in": "r²SCAN+U+rVV10 (U = 1.7 eV on Mn)", "starting_structure": "a calculated one from the Alexandria database"}, "values": {"filled_shells": {"Mn 3d": {"electrons_per_atom": 5.0, "centre_eV": -3.4, "lower_mark_eV": -4.3, "upper_mark_eV": -1.1}, "Cl 3p": {"electrons_per_atom": 5.6, "centre_eV": -1.57, "lower_mark_eV": -3.3, "upper_mark_eV": -0.5}}, "shares_within_0.3_eV_of_the_valence_band_top_percent": {"Cl 3p": 77, "Mn 3d": 20, "the rest": 2}, "shares_within_0.3_eV_of_the_conduction_band_bottom_percent": {"Cl 3p": 58, "Mn 3d": 38, "the rest": 3}, "shares_of_the_highest_filled_state_percent": {"Cl 3p": 79, "Mn 3d": 19, "the rest": 2}, "shares_of_the_lowest_empty_state_percent": {"Cl 3p": 57, "Mn 3d": 39, "the rest": 4}}, "ground_state": {"method": "r²SCAN+U+rVV10", "program": "our DFT code", "energy_above_hull_meV_per_atom": 36, "magnetic_order": "antiferromagnetic"}, "notes_on_the_results": {"notes": ["The remaining notes are on the crystal's structure and ground state.", "The electrons with a U may settle in several states, and this is the lowest that a search found in this cell."]}, "run_times": {"this_property": ["Our DFT code, r²SCAN+U+rVV10 single point with density of states (32 atoms, 36 k-points, 270-point k-mesh for the density of states, spin-polarised): 5.1 min on 16 vCPUs (Intel Xeon)."]}}